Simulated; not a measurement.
{"formula": "Ba6OSe3S2", "space_group": "C2/m", "property": "Bader charges", "method": {"name": "r²SCAN+rVV10, with Bader's analysis of the density", "program": "our DFT code", "known_error": "In our tests on over 100 crystals, our DFT code's and VASP's mean charges of an element differed by 0.01 e in the median, and by about 0.3 e at most, in perchlorates, where our DFT code's match a calculation with all the electrons."}, "notes": ["A Bader charge is not an oxidation state: in a salt it's usually smaller, and in an alloy it also counts how the atoms share the space.", "Our own script averages the atoms' charges, and gives any maximum of the density on a bond between two like atoms of a non-metal or metalloid to those atoms.", "The remaining notes are on the crystal's structure and ground state.", "The gap in r²SCAN+rVV10 is typically 20 to 30% too narrow, by our tests."], "structure": {"cell": {"a": 19.565, "b": 4.5, "c": 9.032, "beta": 103.54}, "sites": [["Ba", "4i", 0.1526, 0, 0.0807], ["Ba", "4i", 0.1689, 0, 0.5812], ["Ba", "4i", 0.4999, 0, 0.7749], ["O", "2a", 0, 0, 0], ["Se", "2c", 0, 0, 0.5], ["Se", "4i", 0.3305, 0, 0.1628], ["S", "4i", 0.3362, 0, 0.6701]], "relaxed_in": "r²SCAN+rVV10", "starting_structure": "a calculated one from the Alexandria database"}, "values": {"mean_charges_e": {"Ba": 1.44, "O": -1.5, "Se": -1.42, "S": -1.45}, "mean_basin_volumes_Å3": {"Ba": 27.9, "O": 23.3, "Se": 41.3, "S": 36.1}}, "ground_state": {"method": "r²SCAN+rVV10", "program": "our DFT code", "energy_above_hull_meV_per_atom": 81, "magnetic_order": "none"}, "run_times": {"this_property": ["Our DFT code, r²SCAN+rVV10 single point with Bader charges (12 atoms, 108 k-points): 14 s on 16 vCPUs (AMD EPYC)."]}}